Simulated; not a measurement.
{"material": "amorphous As₃₆Ge₂₄Te₄₀", "nominal_atomic_percent": {"As": 36.0, "Ge": 24.0, "Te": 40.0}, "how_its_cells_were_made": "A learned potential (a NEP) cooled 6 melts of about 100 atoms (starting temperature 1200 K) at 0.7 K/ps, under 0.3 GPa, and another, PET-MAD, annealed them. VASP, in r²SCAN+rVV10 without spin, then relaxed each glass's atoms and volume at 0 K. The melts were cooled under a load, which was chosen to bring six trial glasses near their measured densities. So fast a quench leaves more disorder than a real glass has, and the composition may really crystallise or unmix.", "cell": "Number 5 of 6. One cell's values scatter about the glass's.", "atoms_in_the_cell": {"As": 36, "Ge": 24, "Te": 40}, "structure": {"method": "A learned potential's quench, last relaxed in r²SCAN+rVV10 by our DFT code.", "cubic_cell_side_angstrom": 14.61, "positions_angstrom": {"As": [[7.72, 7.63, 5.63], [1.94, 2.48, 7.14], [14.56, 2.85, 5.74], [1.11, 2.13, 2.03], [5.68, 6.74, 4.56], [6.77, 11.06, 5.57], [4.55, 13.8, 13.98], [9.74, 8.98, 0.58], [4.84, 2.74, 8.45], [14.3, 4.07, 2.7], [10.92, 13.14, 6.54], [13.93, 13.7, 11.57], [6.72, 9.23, 7.27], [5.85, 2.78, 12.64], [7.78, 13.15, 13.45], [9.23, 9.58, 12.82], [4.41, 10.56, 4.99], [4.81, 8.75, 3.37], [12.68, 12.08, 10.19], [12.07, 12.92, 4.37], [1.48, 9.76, 8.94], [11.41, 12.75, 0.03], [1.01, 3.76, 9.05], [10.24, 9.73, 4.52], [14.32, 1.89, 10.11], [1.27, 4.56, 4.51], [7.49, 3.46, 1.81], [11.23, 7.14, 0.12], [10.07, 11.88, 3.38], [7.87, 9.48, 4.0], [10.39, 12.96, 10.72], [11.14, 9.1, 11.32], [4.64, 1.78, 10.76], [3.98, 10.03, 11.84], [1.67, 13.1, 11.21], [2.9, 2.96, 3.52]], "Ge": [[4.05, 2.81, 14.38], [8.24, 1.84, 3.55], [14.29, 10.49, 5.37], [9.15, 2.33, 0.28], [4.63, 11.85, 0.9], [12.9, 7.32, 1.88], [12.63, 8.26, 13.02], [9.88, 11.95, 12.88], [6.06, 14.52, 9.96], [1.87, 0.31, 8.65], [5.71, 5.15, 8.17], [1.6, 10.56, 11.35], [6.97, 4.82, 11.86], [12.87, 13.41, 8.08], [11.23, 10.79, 1.48], [12.82, 5.57, 10.47], [10.89, 4.36, 3.03], [2.16, 14.09, 13.49], [11.88, 0.52, 2.99], [13.58, 12.43, 13.64], [10.58, 10.68, 6.74], [7.02, 2.15, 7.36], [8.5, 1.42, 12.53], [3.84, 7.64, 11.12]], "Te": [[5.54, 7.68, 14.39], [8.61, 5.53, 2.88], [14.51, 7.16, 11.65], [4.41, 14.18, 7.87], [12.25, 6.27, 4.19], [3.9, 12.55, 3.32], [1.09, 8.18, 5.61], [3.87, 10.69, 9.07], [1.84, 2.06, 13.11], [8.87, 9.98, 8.56], [11.53, 3.36, 0.7], [6.4, 0.9, 5.14], [7.98, 4.57, 6.96], [6.3, 6.86, 10.22], [0.58, 13.35, 0.83], [8.87, 3.46, 10.78], [12.52, 1.38, 8.27], [10.63, 2.32, 4.77], [13.5, 9.81, 2.46], [10.43, 6.58, 10.8], [12.78, 9.42, 7.34], [13.08, 3.39, 11.87], [7.13, 11.19, 0.58], [3.27, 9.81, 0.1], [4.76, 0.86, 1.34], [3.43, 6.25, 13.27], [3.79, 4.64, 1.66], [14.61, 10.0, 13.57], [0.08, 0.79, 4.05], [0.2, 5.85, 0.86], [11.04, 0.62, 11.9], [2.07, 7.15, 9.25], [2.31, 7.98, 3.15], [0.67, 12.93, 7.18], [13.61, 5.12, 8.02], [8.27, 0.29, 8.68], [4.12, 6.64, 6.68], [6.52, 12.3, 11.29], [9.01, 0.09, 1.76], [7.82, 5.87, 14.01]]}}, "density": {"method": "The volume that VASP's r²SCAN+rVV10 gave after the learned potential's quench.", "known_error": "It was about 4% under the measured density in 32 chalcogenide glasses and films.", "g_per_cm3": 5.08}, "thermal_conductivity": {"method": "Calculated by the harmonic theory of Allen and Feldman, in r²SCAN+rVV10 without spin, by our plane-wave PAW DFT code. That relaxed the cell's atoms again at its volume, to 0.003 eV/Å, and found its force constants by perturbation theory, at 300 eV and Γ. They were interpolated to 4×4×4 wavevectors, with the long-ranged forces of the Born charges. A mode's diffusivity sums its couplings to the others by the heat flux, and we gave that sum's delta function a Gaussian's standard deviation of 0.37 meV, which is four spacings of the lower half of the modes. The modes have Bose–Einstein statistics, and the structure is frozen at every temperature. Anharmonicity, the long free paths of sound waves, any electrons' heat and a film's interfaces are left out.", "known_error": "It usually reads low, and it failed its check on changes. For about 35 chalcogenide glasses and films at room temperature, it gave a median of about 0.75 of the measured value, and 0.6 to 1.15 for eight in ten. Most bulk selenides read about 0.7, as did Ge₂Sb₂Te₅, the best-measured film, while one laboratory's films and two Te-rich glasses mostly read high. It followed the changes among bulk Ge–Ga–Se glasses, but among like tellurides it did worse than assuming none. Other temperatures are unchecked, and many such glasses soften or crystallise below 600 K.", "at_300_k_w_per_m_k": 0.139, "along_x_y_and_z_at_300_k_w_per_m_k": [0.135, 0.144, 0.137], "by_temperature_w_per_m_k": {"100 K": 0.128, "150 K": 0.134, "200 K": 0.137, "250 K": 0.138, "300 K": 0.139, "400 K": 0.139, "500 K": 0.14, "600 K": 0.14}}, "dielectric_response": {"method": "Perturbation theory in r²SCAN+rVV10 by our DFT code, on one shifted k-point, with the ions' part from the harmonic modes at Γ. One soft mode can dominate that part in a cell.", "known_error": "These weren't checked against measurements, and defect levels in a quenched cell's gap can inflate them. In 99 chalcogenide cells the electronic constant was a median 6% above that of a method in VASP, and the static one 9%. In this cell, the program warned that the k-points may be too few for this response.", "electronic_dielectric_constant": 15.2, "static_dielectric_constant": 22.3, "mean_born_charges_e": {"As": 0.08, "Ge": 1.84, "Te": -1.17}}, "run_times": ["r²SCAN+rVV10 relaxation, perturbation theory with a field and Allen–Feldman sums in our DFT code (100 atoms): 1,169 s on 16 vCPUs (AMD EPYC)."]}